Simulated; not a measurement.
{"formula": "NiS", "space_group": "R3m", "property": "relaxed structure and ground state", "method": {"name": "r²SCAN0", "program": "dft", "in_general": "The crystal is relaxed with density functional theory in a plane-wave PAW code, using r²SCAN0, a hybrid of r²SCAN with a quarter of exact exchange, with spin. DFT starts from a learned potential's guess (PET-MAD or PET-OMat) where that lies near the starting structure, and from the starting structure too where the guess goes far. A few collinear magnetic orders are tried wherever a moment survives, and the relaxation keeps the starting symmetry unless such an order lowers it. All this is at 0 K, for perfectly ordered crystals, without zero-point energy, spin–orbit coupling, a Hubbard U or long-range dispersion forces. Here r²SCAN relaxes each crystal first and searches its magnetic orders. r²SCAN0 then relaxes it again on a coarser k-mesh, and its energy is corrected to the usual mesh by the change that r²SCAN shows between the two. In HSE06, where we tested it, that leaves an error of about 2 meV per atom in an insulator, and up to 20 in a metal. Where both functionals give a crystal no moments and a gap of over 0.15 eV, and r²SCAN shows that the coarser mesh displaces its structure, that is corrected in the same way.", "caveats": ["Elemental Ni's magnetic order and energy are in doubt, since its d orbitals have several states. In our tests in HSE06, a ferromagnet of lower symmetry lay 0.05 eV per atom below the cubic one that was compared."]}, "notes": ["r²SCAN0 began from r²SCAN's result, and ran on a coarser k-mesh. Its energy is corrected to the usual mesh by the change that r²SCAN shows between the two, which in a metal leaves it uncertain by 5 to 20 meV per atom.", "Elemental Ni's magnetic order and energy are in doubt, since its d orbitals have several states. In our tests in HSE06, a ferromagnet of lower symmetry lay 0.05 eV per atom below the cubic one that was compared."], "caution": "Some of these results are doubtful; see the notes after them.", "values": {"volume_Å3_per_atom": 15.13, "density_g_per_cm3": 4.98, "formation_energy_eV_per_atom": -0.722, "band_gap_eV": 0.0, "magnetic_order": "antiferromagnetic", "net_spin_moment_μB_per_formula_unit": 0.0, "largest_atomic_spin_moment_μB": 1.35}, "structure": {"cell": {"a": 9.969, "c": 3.165}, "sites": [["Ni", "9b", 0.0854, 0.9146, 0], ["S", "9b", 0.2204, 0.7796, 0.1491]], "relaxed_in": "r²SCAN0", "starting_structure": "a measured one from the Crystallography Open Database", "before_relaxation": {"space_group": "R3m", "cell": {"a": 9.607, "c": 3.143}, "sites": [["Ni", "9b", 0.0877, 0.9123, 0], ["S", "9b", 0.2211, 0.7789, 0.1421]]}}, "measured": ["Measured at an unlisted temperature: a = 9.607 Å and c = 3.143 Å (Grice and Ferguson, The Canadian Mineralogist 12, 248, 1974; COD 9004078). The relaxed volume is 8.4% larger. In the measured cell, the relaxed fractional coordinates put every atom within 0.04 Å of its measured place."], "notes_on_the_results": {"notes": ["Relaxed NiS: space group R3m, 6 atoms in the primitive cell, 15.13 Å³ per atom, 4.98 g/cm³", "Neighbours: Ni has 5 S (2 at 2.33, 1 at 2.38 and 2 at 2.41 Å) and 2 Ni at 2.55 Å. S has 5 Ni (2 at 2.33, 1 at 2.38 and 2 at 2.41 Å).", "Formation energy: −0.722 eV per atom, from fcc Ni (space group Fm-3m, antiferromagnetic in the lowest state that our search found in r²SCAN0, unlike the real metal) and orthorhombic S₈ (space group Fddd).", "Magnetism: antiferromagnetic, with no net moment. Spins are parallel out to 2.55 Å, and opposed in all of the Ni–Ni pairs at 3.17 Å and in all at 3.91 Å. The spins form alternating (001) layers, 1.1 Å apart. The moments within atomic spheres, whose radii are about 0.4 of each atom's shortest bond and so grow with it, are Ni ±1.34 μB. r²SCAN searched the magnetic orders from seven collinear starts, and its best with opposed spins was then relaxed in r²SCAN0, as were parallel spins. In r²SCAN0 it lies 679 meV per Ni below them, give or take 40 on these k-meshes. In r²SCAN itself, the best order with opposed spins lies 4.7 meV per Ni below parallel spins.", "r²SCAN had relaxed the crystal to 13.87 Å³ per atom.", "Band gap (r²SCAN0): none, so it is a metal. The run keeps the crystal's symmetry, so it would miss a gap that needs orbitals or charges to order."]}, "run_times": {"this_calculation": ["r²SCAN single point, 10 runs: from 6 s (6 atoms, 432 k-points, light settings) to 16 s (6 atoms, 432 k-points, spin-polarised, light settings) on 4 vCPUs (AMD EPYC), summing to 1.7 min.", "r²SCAN single point, 7 runs (12 atoms, spin-polarised): from 13 s (8×8×8 k-mesh) to 35 s (640 k-points) on 16 vCPUs, summing to 2.2 min.", "r²SCAN relaxation (6 atoms, 540 k-points, 6 steps): 15 s on 4 vCPUs (AMD EPYC).", "r²SCAN relaxation (12 atoms, 224 k-points, spin-polarised, 6 steps): 24 s on 16 vCPUs (AMD EPYC).", "r²SCAN single point (12 atoms, 216 k-points, spin-polarised, light settings): 2.6 min on 16 vCPUs (Intel Xeon).", "r²SCAN+U single point, 9 runs: from 6 s (6 atoms, 432 k-points, light settings) to 23 s (6 atoms, 1,280 k-points, spin-polarised) on 4 vCPUs (AMD EPYC), summing to 1.7 min.", "r²SCAN+U single point, 7 runs (12 atoms, spin-polarised): from 7 s to 45 s (both of those: 216 k-points, light settings) on 16 vCPUs, summing to 2.5 min.", "r²SCAN+U search for the lowest filling of the orbitals, 2 runs (spin-polarised, light settings): 12 s (6 atoms, 45 k-points) and 14 s (12 atoms, 3×3×3 k-mesh) on 4 vCPUs (AMD EPYC).", "r²SCAN0 single point, 7 runs: from 79 s (6 atoms, 160 k-points) to 95 min (12 atoms, 80 k-points, spin-polarised) on 16 vCPUs, summing to 5.3 h.", "PBEsol+U single point, 3 runs (12 atoms, 3×3×3 k-mesh, spin-polarised): 5 s each on 4 vCPUs (AMD EPYC), summing to 15 s.", "PBEsol+U search for the lowest filling of the orbitals (12 atoms, 3×3×3 k-mesh, spin-polarised, light settings): 10 s on 4 vCPUs (AMD EPYC).", "r²SCAN0 single point, with its SCF unconverged, 2 runs (12 atoms, 80 k-points, spin-polarised): 62 to 87 s each on 16 vCPUs (AMD EPYC).", "r²SCAN0 relaxation, 2 runs (12 atoms, 80 k-points, spin-polarised): 4.3 h (8 steps) and 5.7 h (7 steps) on 16 vCPUs (Intel Xeon).", "Together these used 248 vCPU-hours."]}}